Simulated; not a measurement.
{"material": "amorphous Sb₃₃As₁₇Se₅₀", "nominal_atomic_percent": {"As": 17.0, "Sb": 33.0, "Se": 50.0}, "how_its_cells_were_made": "A learned potential (a NEP) cooled 6 melts of about 100 atoms (starting temperature 1200 K) at 0.7 K/ps, under 0.3 GPa, and another, PET-MAD, annealed them. VASP, in r²SCAN+rVV10 without spin, then relaxed each glass's atoms and volume at 0 K. The melts were cooled under a load, which was chosen to bring six trial glasses near their measured densities. So fast a quench leaves more disorder than a real glass has, and the composition may really crystallise or unmix.", "cell": "Number 5 of 6. One cell's values scatter about the glass's.", "atoms_in_the_cell": {"As": 17, "Sb": 33, "Se": 50}, "structure": {"method": "A learned potential's quench, last relaxed in r²SCAN+rVV10 by our DFT code.", "cubic_cell_side_angstrom": 14.375, "positions_angstrom": {"As": [[3.23, 10.09, 5.32], [5.25, 6.72, 5.25], [4.52, 1.9, 11.83], [8.52, 3.03, 12.4], [9.89, 4.48, 13.91], [7.39, 5.85, 6.18], [6.52, 4.34, 13.18], [10.7, 2.47, 3.84], [3.12, 10.3, 10.96], [7.29, 10.18, 6.43], [5.16, 8.91, 6.34], [10.28, 7.73, 11.15], [4.26, 8.34, 8.54], [11.65, 12.87, 9.83], [4.98, 4.21, 11.19], [1.56, 0.37, 12.92], [3.17, 5.18, 12.55]], "Sb": [[4.79, 14.24, 8.82], [3.59, 2.56, 5.47], [1.06, 0.04, 8.56], [13.2, 10.83, 1.27], [6.59, 13.33, 0.39], [11.07, 3.42, 6.38], [12.97, 12.4, 5.74], [10.08, 14.13, 8.04], [11.2, 5.24, 10.86], [7.59, 2.16, 6.49], [1.11, 3.58, 11.92], [1.88, 9.41, 7.64], [3.93, 3.88, 2.01], [4.04, 5.81, 7.56], [4.38, 8.45, 12.42], [0.07, 2.61, 3.97], [8.19, 9.03, 0.35], [14.23, 6.62, 9.37], [11.22, 13.73, 13.12], [1.76, 13.99, 1.95], [10.92, 9.19, 6.9], [8.5, 11.05, 11.47], [8.17, 7.07, 12.63], [1.19, 10.79, 12.81], [12.12, 8.32, 13.04], [7.82, 6.19, 2.59], [0.67, 5.46, 1.03], [13.53, 6.56, 4.29], [7.61, 12.34, 3.77], [11.87, 2.66, 0.01], [3.11, 9.94, 1.78], [11.04, 9.43, 3.96], [4.79, 12.3, 11.41]], "Se": [[1.77, 8.64, 0.0], [9.84, 7.47, 1.62], [5.55, 2.26, 14.09], [11.77, 12.08, 2.98], [6.66, 11.7, 9.66], [6.43, 1.16, 10.58], [9.01, 4.04, 10.24], [10.31, 0.74, 0.76], [12.0, 1.61, 11.99], [6.52, 8.18, 10.91], [2.52, 4.67, 4.17], [13.47, 12.07, 8.49], [5.93, 11.13, 13.47], [0.92, 7.0, 7.01], [2.56, 8.36, 3.8], [10.4, 12.22, 6.27], [8.75, 12.35, 1.46], [4.45, 1.63, 3.16], [8.83, 13.58, 12.06], [8.94, 0.96, 4.56], [13.87, 5.31, 13.07], [1.22, 11.55, 2.81], [8.46, 3.9, 1.39], [7.71, 9.7, 4.09], [1.76, 3.06, 0.78], [6.58, 3.87, 4.83], [11.09, 6.9, 5.12], [1.46, 0.98, 5.51], [11.83, 5.98, 8.45], [8.38, 8.47, 7.63], [12.49, 0.88, 3.85], [10.78, 10.31, 14.01], [3.23, 13.39, 14.23], [0.66, 4.16, 9.44], [5.31, 12.68, 2.61], [2.6, 12.67, 7.52], [6.48, 5.18, 8.32], [0.89, 13.31, 11.15], [2.74, 6.94, 11.01], [6.07, 7.4, 1.18], [13.42, 9.86, 5.45], [13.15, 8.36, 2.08], [13.68, 9.68, 11.39], [12.06, 1.34, 7.58], [3.1, 1.8, 9.02], [5.76, 0.3, 6.35], [13.54, 4.13, 5.98], [14.2, 14.23, 0.19], [12.84, 4.89, 2.33], [10.46, 10.8, 9.73]]}}, "density": {"method": "The volume that VASP's r²SCAN+rVV10 gave after the learned potential's quench.", "known_error": "It was about 4% under the measured density in 32 chalcogenide glasses and films.", "g_per_cm3": 5.17}, "thermal_conductivity": {"method": "Calculated by the harmonic theory of Allen and Feldman, in r²SCAN+rVV10 without spin, by our plane-wave PAW DFT code. That relaxed the cell's atoms again at its volume, to 0.003 eV/Å, and found its force constants by perturbation theory, at 300 eV and Γ. They were interpolated to 4×4×4 wavevectors, with the long-ranged forces of the Born charges. A mode's diffusivity sums its couplings to the others by the heat flux, and we gave that sum's delta function a Gaussian's standard deviation of 0.33 meV, which is four spacings of the lower half of the modes. The modes have Bose–Einstein statistics, and the structure is frozen at every temperature. Anharmonicity, the long free paths of sound waves, any electrons' heat and a film's interfaces are left out.", "known_error": "It usually reads low, and it failed its check on changes. For about 35 chalcogenide glasses and films at room temperature, it gave a median of about 0.75 of the measured value, and 0.6 to 1.15 for eight in ten. Most bulk selenides read about 0.7, as did Ge₂Sb₂Te₅, the best-measured film, while one laboratory's films and two Te-rich glasses mostly read high. It followed the changes among bulk Ge–Ga–Se glasses, but among like tellurides it did worse than assuming none. Other temperatures are unchecked, and many such glasses soften or crystallise below 600 K.", "at_300_k_w_per_m_k": 0.166, "along_x_y_and_z_at_300_k_w_per_m_k": [0.176, 0.167, 0.156], "by_temperature_w_per_m_k": {"100 K": 0.151, "150 K": 0.16, "200 K": 0.163, "250 K": 0.165, "300 K": 0.166, "400 K": 0.167, "500 K": 0.168, "600 K": 0.168}}, "dielectric_response": {"method": "Perturbation theory in r²SCAN+rVV10 by our DFT code, on one shifted k-point, with the ions' part from the harmonic modes at Γ. One soft mode can dominate that part in a cell.", "known_error": "These weren't checked against measurements, and defect levels in a quenched cell's gap can inflate them. In 99 chalcogenide cells the electronic constant was a median 6% above that of a method in VASP, and the static one 9%. In this cell, the program warned that the k-points may be too few for this response.", "electronic_dielectric_constant": 11.3, "static_dielectric_constant": 25.3, "mean_born_charges_e": {"As": 0.55, "Sb": 2.74, "Se": -2.0}}, "run_times": ["r²SCAN+rVV10 relaxation, perturbation theory with a field and Allen–Feldman sums in our DFT code (100 atoms): 1,069 s on 16 vCPUs (AMD EPYC)."]}